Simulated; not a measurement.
{"formula": "Li2TlYBr6", "space_group": "R3", "property": "effective masses", "method": {"name": "r²SCAN+rVV10 without spin–orbit coupling or phonons, as the bare bands' conductivity masses, averaged over each edge's carriers at 300 K", "program": "The DFT code and BoltzTraP2 26.3.1"}, "notes": ["A carrier's mass is the harmonic mean over directions.", "The distance to the next band is the least at one k-point, among the states within 0.1 eV of the edge.", "Spin–orbit coupling on its heavy atoms can change the masses markedly.", "Coordinates of k are in the reciprocal axes of the conventional cell.", "The remaining notes are on the crystal's structure and ground state.", "The gap of a halide in r²SCAN+rVV10 is typically 25 to 35% too narrow, by our tests.", "With spin–orbit coupling a gap in r²SCAN+rVV10 is usually too narrow, so it needn't be nearer the real one than the gap without."], "caution": "Some of these results are doubtful; see the notes after them.", "structure": {"cell": {"a": 7.167, "c": 19.406}, "sites": [["Li", "3a", 0, 0, 0], ["Li", "3a", 0, 0, 0.4882], ["Tl", "3a", 0, 0, 0.2087], ["Y", "3a", 0, 0, 0.6814], ["Br", "9b", 0.0043, 0.5783, 0.2531], ["Br", "9b", 0.0141, 0.3359, 0.0823]], "relaxed_in": "r²SCAN+rVV10", "starting_structure": "a calculated one from the Alexandria database"}, "values": {"electron_mass_mₑ": 6.2, "electron_masses_by_direction_mₑ": {"in the ab plane": 6.3, "along c": 6.2}, "electron_density_of_states_mass_mₑ": 15, "effective_density_of_conduction_states_at_300_K_per_cm3": 1.5e+21, "conduction_bottom_at": "near k = (0.2, 0.27, 1.01)", "distance_to_the_next_conduction_band_eV": 0.0, "hole_mass_mₑ": 3.3, "hole_masses_by_direction_mₑ": {"in the ab plane": 2.5, "along c": 7.4}, "hole_density_of_states_mass_mₑ": 7.1, "effective_density_of_valence_states_at_300_K_per_cm3": 4.8e+20, "valence_top_at": "near k = (0.09, 0.06, 1.42)", "distance_to_the_next_valence_band_eV": 0.61}, "ground_state": {"method": "r²SCAN+rVV10", "program": "dft", "energy_above_hull_meV_per_atom": 43, "magnetic_order": "none"}, "notes_on_the_results": {"notes": ["The conduction band comes within 0.02 eV of its bottom at a point near k = (0.35, 0.31, 0.3) too."], "on_the_method": {"known_error": "We have no test on bands as narrow as its electrons' and holes', whose masses depend strongly on the functional, and whose real carriers often hop as small polarons."}}, "run_times": {"this_property": ["r²SCAN+rVV10 single point with band energies, 2 runs (10 atoms, 50 k-points): 12 s (bands at 2 k-points) and 22 s (bands at 40 k-points) on 4 vCPUs (Intel Xeon).", "r²SCAN+rVV10 single point with band energies, 4 runs (10 atoms, 50 k-points): from 7 s (bands at 278 k-points) to 24 s (bands at 320 k-points) on 16 vCPUs, summing to 58 s.", "BoltzTraP2, band interpolation and Boltzmann transport (10 atoms, 5 bands, 552 irreducible k-points): 6 s on 4 vCPUs (Intel Xeon).", "Together these used 18 vCPU-minutes."]}}